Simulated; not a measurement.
{"formula": "BiAlO3", "space_group": "R3c", "property": "point defect", "of": {"defect": "Si on Al's site"}, "method": {"name": "r²SCAN supercell at one k-point, searched from several starting structures in PBEsol, relaxed in VASP, given its energies by single points in our DFT code, corrected for its size, and set against HSE06's band edges", "program": "VASP 6.6.1 for the supercells' structures, with our DFT code for their energies, our DFT code for the band edges and the permittivity, and pydefect 0.10.1 for the correction", "known_error": "Twenty donors' levels were 0.15 eV from measured ones on average, but the seven deeper than 0.1 eV were 0.4 off and the worst 1.4; formation energies were 0.5 eV off for Schottky and Frenkel pairs, nearly all in halides, and a like calculation of neutral oxygen vacancies was 0.8 eV off. All those tests but the oxygen vacancies' had VASP's energies for the supercells, and not our DFT code's. The cells weren't relaxed again in our DFT code, which would usually change the energies only slightly."}, "notes": ["Charges from +1 to −1 were calculated, in a supercell of 80 atoms whose images lie 10.7 Å apart. There, at one mean-value k-point, away from Γ, VASP relaxed eight defect structures with PBEsol, and then, with r²SCAN, the best at each charge that the defect held. A relaxation stops, often at its first step in the second functional, once it is predicted to gain under 4 meV more in the first or 8 meV in the second, and that gain is counted. One that runs out of steps may have up to 50 meV left. The size correction (after Kumagai and Oba) uses a static permittivity of 30 to 56 by axis.", "Only the nearest neighbours are listed, so longer bonds may be left out. In such a compound of Bi, HSE06's gap may be too wide as well as too narrow, and the levels' depths err with it. The edges' error also passes into the formation energies of charged states, and of those with a shallow or localised carrier.", "The remaining notes are on the crystal's structure and ground state.", "The measured crystal that matches it was made under high pressure, and may be only metastable at normal pressure.", "A real form can lie above another if it is made at high pressure or temperature. DFT can also misrank two forms, as r²SCAN puts rutile above anatase, and hcp Co above bcc.", "With spin–orbit coupling a gap in r²SCAN is usually too narrow, so it needn't be nearer the real one than the gap without."], "caution": "Some of these results are doubtful; see the notes after them.", "values": {"host_band_gap_eV": 4.14, "stable_charges": [1, 0], "further_charges_may_be_stable": true, "transition_levels": [{"charges": "+1/0", "above_valence_band_eV": 4.14, "below_conduction_band_eV": 0.0, "kind": "shallow donor"}], "formation_energy_with_fermi_level_at_valence_band_top_eV": {"+1": -0.74, "0": 3.4}, "formation_energy_with_fermi_level_in_mid_gap_eV": 1.33, "growth_for_these_energies": {"favours_the_defect": "most", "chemical_potentials_from_elements_at_0_K_eV": {"Si": -5.67, "Al": -5.17}, "in_equilibrium_with": ["the phases into which the crystal would decompose, in its place", "elemental Bi", "solid Bi₂Al₄O₉ from the Materials Project", "solid Bi₁₂SiO₂₀ from the Materials Project"]}}, "structure": {"cell": {"a": 5.373, "c": 13.358}, "sites": [["Bi", "6a", 0, 0, 0], ["Al", "6a", 0, 0, 0.2241], ["O", "18b", 0.1352, 0.3445, 0.295]], "relaxed_in": "r²SCAN", "starting_structure": "a measured one from the Crystallography Open Database"}, "ground_state": {"method": "r²SCAN", "program": "our DFT code", "energy_above_hull_meV_per_atom": 53, "magnetic_order": "none"}, "notes_on_the_results": {"notes": ["Aligned by the mean electrostatic potential, HSE06's valence-band top lies 0.67 eV below r²SCAN's, and its conduction-band bottom 0.06 eV above r²SCAN's, whose gap is 3.41 eV with the supercell's settings. These values leave out spin–orbit coupling, which narrows the ground state's gap by 0.43 eV. Unless it is said below, a deep level stays put while those edges move, so its depth changes by that edge's shift.", "The formation energies and levels are from single points in our DFT code with r²SCAN, at the same k-point, on the structures that VASP relaxed: the perfect cell's and the defect's at charges of +1 and −1. The elements' energies are our DFT code's too, as the chemical potentials are. The structures, the spins, the orbitals that decide which states count and the band masses are VASP's. So are r²SCAN's own gap and band edges above.", "The level (+1/0) is shallow: no deeper state of its electron was found by a search that began in PBEsol, and a hydrogen-like model with a calculated band mass of 0.38 free-electron masses binds it by under 0.01 eV.", "At a charge of +1, it has 6 O at 1.78 to 1.89 Å, where Al had 6 O at 1.87 to 1.98 Å.", "These energies put the crystal 53 meV per atom above its competing phases of other formulas, so it is taken as level with them, which narrows the chemical potentials' range or fixes them.", "At a charge of −1 the extra electrons spread widely from each of the search's usual starting structures that settled in PBEsol, whose conduction band lies too low. So four distorted starting structures were relaxed again at a k-point where that band lies 0.50 eV higher. The lowest structure that kept those electrons localised wasn't the best at that charge back at the usual k-point. A DX centre isn't ruled out.", "With the Fermi level at the valence-band top, the formation energy is 8.13 eV at a charge of −1. By these runs that charge is never stable, and in a larger cell the defect may not keep it.", "O₂ is taken as no richer than at 1000 K and 1 bar, and all else is at 0 K. With the Fermi level less than 0.74 eV above the valence-band top its energy is below zero, so it would form until it had pushed the Fermi level back. No growth is in equilibrium with so unstable a crystal. Its own atoms' chemical potentials are on average 0.05 eV higher than those that are used, and one element's may be several times that, which would shift the formation energies, but not the levels.", "The remaining notes are on the crystal's structure and ground state.", "Another structure of this formula, one built by analogy with a form of BiGaO₃, in space group Pcca, lies 7 meV per atom below the crystal.", "Without spin–orbit coupling, a wide gap in r²SCAN of an oxide of Bi is typically within about 10% of the measured edge of absorption."]}, "run_times": {"this_property": ["Our DFT code, r²SCAN single point, 4 runs: from 6 s (10 atoms, 108 k-points) to 18 s (80 atoms, 1 k-point, charged cell) on 4 vCPUs, summing to 58 s.", "Our DFT code, HSE06 single point with band energies (10 atoms, 4×4×4 k-mesh, bands at 1 k-point): 13 s on 16 vCPUs (AMD EPYC).", "Our DFT code, r²SCAN single point with band energies (10 atoms, 196 k-points, bands at 4 k-points): 8 s on 4 vCPUs (AMD EPYC).", "Our DFT code, r²SCAN DFPT Γ-point phonons, permittivity and Born charges with their ground state (10 atoms, 108 k-points, further k-points of its own for the field's response): 13 s on 16 vCPUs (AMD EPYC).", "pydefect, finite-size charge corrections, 9 runs: 2 to 3 s each on 4 vCPUs (AMD EPYC), summing to 21 s.", "Its runs, timed or not, include those on the perfect crystal, and any on an element, but not those behind its hull of competing phases."]}}